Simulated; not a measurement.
{"material": "amorphous SiO₂/largely crystalline HfO₂ with an oxide layer of Th, at 10.9×10¹⁴ cations/cm²", "family": "thinner and thicker dipole layers between amorphous silica and largely crystalline hafnia", "design": {"dopant": "Th", "codopant": null, "share": 50, "cations": 12}, "added_cations_1e14_per_cm2": {"Th": 10.88}, "method": "Learned potentials made this structure. NEP89 quenched the two films, and PET-MAD relaxed them, and then, with every mass set to 25 u, melted the middle of the stack at 5000 K, held it at 3200 K for 4.5 ps, cooled it to 1400 K in 9 ps and then to 100 K, and relaxed it. r²SCAN at 500 eV (PAW, Γ point, dipole correction) then relaxed it for up to 12 steps, towards 0.12 eV/Å. Atoms tagged 0 stayed where the potentials put them, and those tagged 2 moved as one body. The undoped stacks' and crystalline oxides' values were calculated beforehand in the DFT code, with the same PAW files. A threshold shift is the vacuum step of a blank, which is the same stack with a layer of HfO₂, less this stack's. The blank's layer has as many cations as this one. What HSE06 adds to the blank is taken from a blank with eight. No cell was tested for whether bonds still join the silica to the hafnia.", "check_against_measurements": "At this dose the method failed its check. With La, Al and Y, mean shifts from the blank were 0.37 V off, where predicting no shift gives 0.29, though the three came out in the measured order. From the stack with no layer, which wasn't the check's zero, they were 0.20 V off. The measured values were interpolated or scaled from other doses, and the other elements and quantities are unchecked at this one. No measured shift was compared for Th.", "limits": "There is no silicon channel, gate metal or fixed charge, and the layer was put at the interface by hand. The potentials have no explicit long-range electrostatics. PET-MAD's energies favour large dipoles more than r²SCAN's do, so it probably exaggerates differences between layers. The slab's free faces can set its gap. The melt's height is fixed by an assumed volume for each oxide, which the added thickness mostly repeats.", "note": "This is one small glass. Its step scatters from glass to glass by 0.6 to 1.2 V, depending on the layer, so only the mean of many is a prediction. A state's shares are as the DFT code divides it among the atoms, and another division would give other shares.", "zero_of_the_shifts": "The blank only adds HfO₂ to HfO₂, which should shift nothing, yet its vacuum step lies 0.41 ± 0.05 V from that of the stack with no layer, for an unknown cause. So the zero of these shifts is unsure by about that much, and those from the blank were mostly more negative than the measured ones.", "threshold_shift_of_all_cells_V": {"mean": -0.515, "standard_error": 0.069, "cells": 127, "mean_from_the_stack_with_no_layer": -0.105}, "r2SCAN": {"vacuum_step_hafnia_less_silica_eV": -1.113, "slab_gap_eV": 4.373, "highest_filled_state_shares": {"O": 0.94, "Si": 0.0, "Hf": 0.02, "Th": 0.04}, "lowest_empty_state_shares": {"O": 0.4, "Si": 0.0, "Hf": 0.59, "Th": 0.01}, "threshold_shift_V": -0.604, "largest_force_left_eV_per_angstrom": 0.229, "dopants": {"Th": {"effective_coordination_number": 5.94, "oxygen_bond_angstrom": 2.36, "share_of_its_oxygens_on_Si": 0.31, "share_of_its_oxygens_on_Hf": 0.51}}, "Si_O_Si_bridges": 42, "oxygens_on_one_Si": 12, "O_O_bonds": 0}, "structure_from_the_learned_potentials": {"cell_angstrom": [10.5, 10.5, 31.0], "elements": "O O Si O O O O O O Si Si Si Si O O Si O Si O O O Si Si O O Si O O Si O O O O Si O Si Si O O Si O O O O O O O O Si O O O Si O O O O Si Si Si Si O Si Si O O O O O Si O O Hf O O Hf O Hf Hf O O O Hf Hf O O Hf O Hf O Hf O O O Hf O Hf O O O O O Hf O O O O O O O O O O O O O O O O Hf O O Hf Hf O O O Hf O O Hf Hf O O O Hf O O Hf Hf O Hf Hf Hf Th O Th O Th Th Th Th O Th O O O Th O O O O O O O Th O O O O Th O Th O O Th O O O O", "tags": "110010010100100011101110111010101001111001101001011001010110000100111010212121212121211122222212111112212222111211112111111211222211222212212122111111111111111111111111111111111111", "positions_angstrom": [[1.441, 4.309, 12.106], [4.487, 8.403, 9.747], [0.344, 5.976, 6.022], [9.718, 9.804, 5.21], [2.066, 8.148, 18.57], [4.152, 6.838, 7.709], [7.251, 0.693, 5.094], [9.494, 4.55, 11.033], [0.529, 8.757, 7.329], [9.492, 8.549, 11.16], [0.458, 9.596, 8.701], [3.5, 6.407, 6.282], [5.044, 3.658, 11.873], [6.832, 5.11, 6.572], [0.654, 3.058, 7.753], [5.507, 4.121, 6.44], [7.096, 10.49, 9.535], [1.922, 8.049, 10.858], [7.442, 5.137, 8.906], [6.113, 8.684, 7.714], [0.665, 2.527, 10.449], [6.25, 3.997, 9.182], [8.855, 5.781, 11.93], [4.323, 5.068, 5.825], [0.54, 8.227, 11.715], [4.989, 0.869, 12.53], [6.291, 0.597, 13.637], [5.189, 3.599, 7.948], [0.148, 2.071, 8.979], [5.562, 2.706, 5.568], [9.828, 5.904, 13.241], [8.28, 10.356, 7.298], [4.876, 2.099, 11.459], [6.818, 10.139, 7.981], [4.544, 0.043, 5.178], [0.115, 3.534, 11.636], [6.218, 10.086, 15.003], [5.148, 10.079, 11.622], [9.712, 9.298, 9.726], [5.759, 1.071, 5.732], [3.595, 9.379, 7.329], [5.276, 7.473, 12.184], [6.794, 2.561, 9.555], [9.48, 6.137, 6.951], [6.654, 2.561, 16.062], [8.721, 3.647, 7.302], [3.735, 7.748, 5.32], [1.72, 8.887, 9.507], [0.486, 8.895, 5.695], [9.094, 1.802, 9.175], [2.296, 6.464, 10.87], [1.92, 6.02, 6.499], [4.563, 8.34, 8.133], [2.383, 6.397, 13.583], [1.916, 9.595, 5.25], [5.517, 4.467, 10.553], [0.292, 7.362, 5.125], [4.57, 8.617, 11.349], [7.779, 1.408, 10.012], [8.717, 0.44, 5.826], [3.476, 9.358, 5.7], [0.119, 4.393, 5.543], [10.071, 3.192, 6.537], [2.463, 5.523, 12.23], [9.642, 1.796, 5.825], [0.574, 0.648, 8.325], [2.994, 8.758, 11.843], [10.019, 2.867, 13.003], [9.572, 1.987, 15.668], [8.234, 5.179, 7.439], [7.388, 5.48, 12.52], [5.866, 0.78, 7.328], [6.598, 6.137, 24.379], [2.973, 2.667, 15.671], [4.849, 7.25, 24.088], [8.196, 10.047, 21.716], [6.597, 4.764, 25.851], [4.979, 4.921, 21.746], [1.35, 3.473, 25.479], [1.478, 5.695, 19.989], [3.1, 4.764, 25.85], [7.01, 9.085, 17.996], [8.349, 8.724, 25.475], [6.368, 2.12, 20.574], [1.352, 9.979, 23.892], [3.228, 8.599, 21.867], [8.345, 5.04, 21.736], [6.847, 2.759, 18.731], [3.098, 6.137, 24.376], [3.098, 10.014, 25.851], [10.099, 0.89, 24.375], [10.099, 4.767, 25.852], [3.099, 2.323, 25.906], [6.599, 7.573, 25.904], [2.882, 7.316, 20.312], [1.35, 4.728, 23.895], [0.092, 8.753, 18.986], [3.139, 0.628, 22.209], [0.433, 5.004, 16.216], [6.616, 6.128, 22.215], [6.527, 6.255, 17.715], [8.347, 4.728, 23.896], [8.349, 3.473, 25.478], [1.571, 2.866, 21.041], [10.099, 2.325, 25.903], [3.098, 7.573, 25.901], [4.849, 2.002, 24.088], [10.099, 7.576, 25.903], [9.9, 2.338, 18.586], [4.996, 4.512, 15.608], [0.98, 8.269, 20.846], [8.347, 9.978, 23.891], [8.927, 8.914, 20.269], [10.127, 0.49, 22.201], [4.549, 3.214, 20.845], [4.671, 6.128, 20.194], [8.348, 7.253, 24.087], [3.035, 5.701, 22.181], [1.152, 0.384, 20.051], [10.273, 1.842, 20.479], [6.497, 0.769, 22.233], [8.246, 5.758, 19.909], [1.206, 4.741, 21.716], [6.598, 0.888, 24.378], [4.944, 0.739, 20.057], [6.855, 3.664, 21.723], [10.098, 10.016, 25.844], [1.35, 8.723, 25.475], [4.848, 9.975, 23.894], [1.35, 2.005, 24.088], [1.535, 9.906, 21.818], [6.304, 4.26, 17.316], [4.85, 4.726, 23.893], [6.6, 2.323, 25.904], [6.6, 10.014, 25.85], [4.849, 8.721, 25.477], [3.656, 6.924, 16.564], [8.349, 2.004, 24.087], [3.098, 0.888, 24.379], [4.87, 2.401, 15.023], [1.348, 7.253, 24.086], [4.78, 9.912, 21.6], [10.098, 6.139, 24.379], [4.85, 3.472, 25.477], [3.862, 9.003, 17.319], [6.542, 8.85, 21.546], [1.103, 8.292, 14.158], [8.27, 1.119, 20.383], [10.119, 4.829, 18.497], [9.295, 4.422, 14.905], [8.05, 7.836, 16.441], [5.742, 6.108, 13.866], [9.712, 7.209, 18.084], [1.271, 0.953, 16.138], [7.783, 10.272, 15.49], [4.473, 8.628, 19.625], [2.795, 0.582, 17.754], [6.668, 7.491, 19.671], [8.055, 1.411, 11.574], [3.883, 1.203, 13.63], [8.901, 9.381, 12.374], [6.029, 8.474, 14.94], [10.126, 5.908, 22.314], [3.904, 4.756, 12.36], [1.708, 3.576, 18.167], [2.879, 4.822, 16.634], [8.82, 7.103, 10.97], [7.538, 5.928, 15.189], [9.789, 3.789, 20.921], [0.449, 0.04, 14.17], [8.233, 1.28, 17.425], [9.905, 7.907, 15.279], [8.924, 0.822, 13.507], [10.117, 10.189, 17.57], [4.422, 3.798, 18.053], [3.103, 2.227, 19.351], [5.121, 0.309, 15.945], [8.457, 4.268, 17.115], [2.24, 9.414, 15.741], [5.74, 3.508, 13.353]]}, "structure_after_r2SCAN": {"cell_angstrom": [10.5, 10.5, 31.0], "elements": "O O Si O O O O O O Si Si Si Si O O Si O Si O O O Si Si O O Si O O Si O O O O Si O Si Si O O Si O O O O O O O O Si O O O Si O O O O Si Si Si Si O Si Si O O O O O Si O O Hf O O Hf O Hf Hf O O O Hf Hf O O Hf O Hf O Hf O O O Hf O Hf O O O O O Hf O O O O O O O O O O O O O O O O Hf O O Hf Hf O O O Hf O O Hf Hf O O O Hf O O Hf Hf O Hf Hf Hf Th O Th O Th Th Th Th O Th O O O Th O O O O O O O Th O O O O Th O Th O O Th O O O O", "tags": "110010010100100011101110111010101001111001101001011001010110000100111010212121212121211122222212111112212222111211112111111211222211222212212122111111111111111111111111111111111111", "positions_angstrom": [[1.484, 4.242, 12.269], [4.455, 8.486, 9.726], [0.344, 5.976, 6.022], [9.718, 9.804, 5.21], [1.807, 8.745, 18.582], [4.152, 6.838, 7.709], [7.251, 0.693, 5.094], [9.701, 4.716, 10.99], [0.529, 8.757, 7.329], [9.403, 8.708, 11.136], [0.458, 9.596, 8.701], [3.5, 6.407, 6.282], [4.887, 3.897, 11.746], [6.832, 5.11, 6.572], [0.654, 3.058, 7.753], [5.507, 4.121, 6.44], [7.077, 10.524, 9.533], [1.778, 8.148, 10.98], [7.472, 5.169, 8.897], [6.113, 8.684, 7.714], [0.691, 2.562, 10.445], [6.257, 4.053, 9.158], [9.041, 5.917, 11.886], [4.323, 5.068, 5.825], [0.439, 8.57, 11.827], [4.72, 1.153, 12.458], [6.037, 0.898, 13.528], [5.189, 3.599, 7.948], [0.153, 2.072, 8.988], [5.562, 2.706, 5.568], [10.035, 6.226, 13.16], [8.28, 10.356, 7.298], [4.618, 2.361, 11.352], [6.818, 10.139, 7.981], [4.544, 0.043, 5.178], [0.155, 3.564, 11.64], [5.97, 10.541, 14.981], [4.806, 10.376, 11.518], [9.669, 9.345, 9.666], [5.759, 1.071, 5.732], [3.595, 9.379, 7.329], [5.477, 7.827, 12.094], [6.763, 2.609, 9.523], [9.48, 6.137, 6.951], [6.515, 3.069, 15.87], [8.721, 3.647, 7.302], [3.735, 7.748, 5.32], [1.676, 8.896, 9.566], [0.486, 8.895, 5.695], [9.096, 1.813, 9.211], [1.889, 6.536, 11.051], [1.92, 6.02, 6.499], [4.563, 8.34, 8.133], [2.321, 6.395, 13.775], [1.916, 9.595, 5.25], [5.549, 4.647, 10.486], [0.292, 7.362, 5.125], [4.526, 8.818, 11.301], [7.738, 1.46, 10.004], [8.717, 0.44, 5.826], [3.476, 9.358, 5.7], [0.119, 4.393, 5.543], [10.071, 3.192, 6.537], [2.3, 5.612, 12.354], [9.642, 1.796, 5.825], [0.574, 0.648, 8.325], [2.99, 8.696, 11.888], [9.898, 2.958, 12.932], [9.575, 2.439, 15.53], [8.234, 5.179, 7.439], [7.682, 5.457, 12.644], [5.866, 0.78, 7.328], [6.294, 6.764, 24.293], [2.767, 3.165, 15.469], [4.545, 7.878, 24.002], [7.904, 10.666, 21.589], [6.292, 5.391, 25.765], [4.675, 5.467, 21.66], [1.046, 4.1, 25.393], [1.101, 6.303, 19.975], [2.796, 5.392, 25.764], [6.278, 9.32, 17.878], [8.045, 9.351, 25.389], [6.083, 2.713, 20.438], [1.048, 10.606, 23.806], [2.91, 9.201, 21.869], [8.076, 5.599, 21.683], [6.635, 3.348, 18.605], [2.794, 6.764, 24.291], [2.794, 10.641, 25.765], [9.795, 1.518, 24.289], [9.795, 5.394, 25.766], [2.795, 2.95, 25.82], [6.295, 8.2, 25.818], [2.552, 7.898, 20.326], [1.046, 5.355, 23.809], [-0.145, 9.426, 18.929], [2.845, 1.239, 22.124], [0.19, 5.835, 16.007], [6.312, 6.716, 22.101], [6.46, 6.628, 17.736], [8.043, 5.356, 23.81], [8.045, 4.1, 25.393], [1.334, 3.498, 20.82], [9.795, 2.952, 25.817], [2.794, 8.2, 25.816], [4.545, 2.629, 24.003], [9.795, 8.203, 25.817], [9.778, 3.07, 18.616], [4.831, 5.013, 15.357], [0.66, 8.858, 20.827], [8.043, 10.605, 23.805], [8.607, 9.544, 20.112], [9.827, 1.088, 22.135], [4.271, 3.842, 20.612], [4.378, 6.693, 20.127], [8.044, 7.88, 24.002], [2.728, 6.304, 22.102], [0.833, 0.911, 19.966], [10.034, 2.441, 20.457], [6.207, 1.396, 22.118], [8.117, 6.336, 19.875], [0.882, 5.306, 21.672], [6.294, 1.515, 24.292], [4.637, 1.356, 19.924], [6.523, 4.254, 21.617], [9.794, 10.644, 25.759], [1.046, 9.351, 25.389], [4.544, 10.602, 23.808], [1.046, 2.632, 24.002], [1.247, 10.5, 21.758], [6.115, 4.744, 17.139], [4.546, 5.353, 23.807], [6.296, 2.95, 25.819], [6.295, 10.642, 25.764], [4.545, 9.348, 25.391], [3.444, 7.403, 16.685], [8.044, 2.631, 24.001], [2.794, 1.515, 24.293], [4.678, 2.819, 14.922], [1.044, 7.88, 24.0], [4.473, 10.51, 21.479], [9.794, 6.766, 24.293], [4.546, 4.099, 25.391], [3.707, 9.508, 17.363], [6.259, 9.466, 21.464], [0.79, 8.336, 14.332], [8.004, 1.721, 20.246], [9.969, 5.525, 18.362], [9.134, 4.756, 14.792], [7.684, 8.281, 16.421], [5.775, 6.3, 13.642], [9.498, 7.869, 17.943], [1.244, 1.299, 15.778], [7.502, 10.786, 15.532], [4.171, 9.205, 19.71], [2.565, 1.122, 17.593], [6.352, 7.951, 19.7], [7.923, 1.572, 11.57], [3.635, 1.562, 13.56], [8.614, 9.552, 12.203], [5.789, 8.932, 14.939], [9.828, 6.546, 22.246], [3.832, 5.095, 12.152], [1.527, 4.414, 17.977], [2.672, 5.395, 16.286], [8.851, 7.207, 10.93], [7.354, 6.277, 15.186], [9.508, 4.249, 21.194], [0.322, 0.185, 13.991], [8.214, 2.027, 17.331], [9.318, 8.534, 14.956], [8.774, 0.904, 13.457], [9.916, 10.826, 17.489], [4.224, 4.233, 17.738], [2.834, 2.869, 19.105], [4.857, 0.829, 15.859], [8.378, 4.57, 16.97], [2.016, 9.672, 15.705], [5.594, 3.783, 13.213]]}, "run_times": ["melt and quench of 2 cells with the learned potential PET-MAD, 64 runs (180 atoms): 2,198 to 5,347 s each on 4 vCPUs (AMD EPYC, Intel Xeon).", "r²SCAN relaxation, 127 runs (180 atoms): 214 to 1,680 s each on 16 vCPUs (AMD EPYC, Intel Xeon).", "HSE06 single point, 4 runs (180 atoms): 546 to 1,137 s each on 16 vCPUs (AMD EPYC, Intel Xeon)."]}